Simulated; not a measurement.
{"formula": "CeAl2", "space_group": "Fd-3m", "property": "electric field gradients and quadrupole couplings", "method": {"name": "r²SCAN", "program": "dft", "known_error": "In our tests on 74 crystals, none a known magnet or with a U, 83 quadrupole couplings lay typically 10% from the measured ones, but small ones can be far off, and in four salts with nearly degenerate d orbitals Fe's Mössbauer splittings were mostly 1.6 to 3 times too large."}, "notes": ["The gradients are for atoms at rest. Vzz is the tensor's principal value of largest size. A coupling is the size of eQVzz/h, for the isotope's tabulated quadrupole moment Q (Stone, IAEA, INDC(NDS)-0833, 2021).", "Spin–orbit coupling is left out, which can move the gradients at and beside Ce. In our tests it moved some heavy elements' by next to nothing, and Bi's in Bi₂Se₃ by over half.", "The gradients are those of the magnetic state, whose order, uneven filling of the orbitals or slight distortion can give a site a gradient or an asymmetry that the structure's symmetry forbids. Where it makes a site's atoms differ, the largest is given. An NQR line leaves out the hyperfine field of that order, which would split it.", "The remaining notes are on the crystal's structure and ground state.", "r²SCAN leaves the 4f electron of trivalent Ce at the Fermi level, which can make an insulator a metal. A partly filled 4f shell has several states in r²SCAN, and a calculation can end in one that is up to 0.1 eV per atom above the lowest.", "r²SCAN can give a metal moments that are too large, or that the real one lacks, and can choose the wrong order."], "caution": "The crystal's structure or ground state is in some doubt; see the notes after the results.", "structure": {"origin_choice": 2, "cell": {"a": 7.99}, "sites": [["Ce", "8a", 0.125, 0.125, 0.125], ["Al", "16d", 0.5, 0.5, 0.5]], "relaxed_in": "r²SCAN", "starting_structure": "a measured one from the Crystallography Open Database"}, "values": {"sites": {"Ce": {"Vzz_1e21_V_per_m2": null}, "Al": {"Vzz_1e21_V_per_m2": 1.42, "asymmetry": 0.09, "Vzz_axis": "along ⟨111⟩", "isotope": "27Al", "quadrupole_coupling_size_MHz": 5.03, "highest_NQR_line_MHz": 1.51}}}, "ground_state": {"method": "r²SCAN", "program": "dft", "energy_above_hull_meV_per_atom": 0, "magnetic_order": "ferromagnetic", "kind_of_order_is_decided_in_this_method": false}, "notes_on_the_results": {"notes": ["In 10²¹ V/m², Vzz comes out as −0.11 (asymmetry 0.09) at Ce. That isn't given as a value, since the f shell may be partly filled, and this calculation can't be relied on for which of its orbitals are filled.", "Among the atoms of Al, Vzz lies along 4 different directions.", "By Löwdin's projections, Al's p orbital along the axis of Vzz holds 0.65 electrons, and the two across it 0.77 each on average. These counts move charge from anions to cations, so they compare only between sites with like neighbours, and to about 0.03 electron. In our tests an imbalance of under 0.2 electron followed the gradient poorly.", "The remaining notes are on the crystal's structure and ground state.", "The magnetic order is undecided, since an order that lay near or below parallel spins in rougher runs has no final run on this structure.", "A distortion to a lower symmetry strains the crystal by up to 0.6%, which is averaged out in the structure that is given."]}, "run_times": {"this_property": ["r²SCAN single point with electric field gradients, 2 runs (24 atoms, spin-polarised): 2.4 min (200 k-points) and 3.5 min (360 k-points) on 16 vCPUs (AMD EPYC).", "r²SCAN single point (24 atoms, 180 k-points, spin-polarised): 2.2 min on 16 vCPUs (AMD EPYC).", "Together these used 2.1 vCPU-hours."]}}